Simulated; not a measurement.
{"formula": "Dy2CuB8O16", "space_group": "P2_1/c", "property": "vacancy", "of": {"defect": "B vacancy", "site": ["B", "4e", 0.126, 0.6938, 0.1208], "charge": 0}, "method": {"name": "r²SCAN supercell, relaxed in a fixed cell", "program": "our DFT code", "known_error": "In 25 pure metals the vacancy's energy was 0.3 eV from the measured one on average and up to 1.1 eV off, and five vacancies other than O's in compounds with a gap were 0.2 to 1.1 eV too low; no alloy or metallic compound was checked, and of magnetic compounds only two oxides, whose O vacancies were 0.3 and 0.9 eV too high."}, "notes": ["It is in a ferromagnetic supercell of 108 atoms that repeats every 10.4 Å.", "The 4f electrons of Dy are held in the core, so a vacancy's electrons or holes can't change their number here. If they do in the real crystal, the vacancy takes less energy.", "In the compound the chemical potential of B is at most its element's, and wherever it is lower, the vacancy costs less by as much.", "Only the neutral defect was calculated, though in a crystal with a gap a charged one may cost less.", "An element's sites are numbered in the order in which the structure lists them.", "The remaining notes are on the crystal's structure and ground state.", "Dy is calculated as trivalent, with its 4f electrons held in the core, so their moment and levels are left out. Its PAW file is pslibrary's, regenerated with an added f projector that was set by agreement with VASP.", "r²SCAN can choose the wrong magnetic order, or give one to a crystal that really has none."], "caution": "Some of these results are doubtful; see the notes after them.", "structure": {"cell": {"a": 10.203, "b": 8.424, "c": 6.149, "beta": 90.28}, "sites": [["Dy", "4e", 0.3179, 0.0057, 0.0042], ["Cu", "2a", 0, 0, 0], ["B", "4e", 0.1187, 0.1915, 0.3835], ["B", "4e", 0.126, 0.6938, 0.1208], ["B", "4e", 0.3061, 0.0031, 0.505], ["B", "4e", 0.5, 0.6825, 0.8855], ["O", "4e", 0.0039, 0.6252, 0.1494], ["O", "4e", 0.1366, 0.156, 0.9383], ["O", "4e", 0.1416, 0.6537, 0.5652], ["O", "4e", 0.2254, 0.0922, 0.3508], ["O", "4e", 0.2339, 0.5962, 0.157], ["O", "4e", 0.3794, 0.1098, 0.6526], ["O", "4e", 0.3894, 0.5887, 0.8563], ["O", "4e", 0.4938, 0.6628, 0.4365]], "relaxed_in": "r²SCAN", "starting_structure": "a measured one from the Crystallography Open Database"}, "values": {"formation_energy_with_its_atom_put_in_its_element_eV": 9.35, "the_same_with_no_atom_moved_eV": 11.01, "element_as": "α-rhombohedral B (space group R-3m)", "change_of_net_moment_without_4f_moments_muB": 1.0}, "ground_state": {"method": "r²SCAN", "program": "our DFT code", "energy_above_hull_meV_per_atom": 23, "magnetic_order_without_4f_moments": "ferromagnetic", "kind_of_order_is_decided_in_this_method": false}, "notes_on_the_results": {"notes": ["Of the sites that DFT relaxed, the cheapest is B2.", "Relaxing moves the nearest atoms: 3 O by between 0.26 Å inwards and 0.13 Å outwards. That counts only the distance from the site, and the whole move is up to 1.00 Å. The distances that shorten by 0.4 Å or more, to under 3.6 Å, are 1 O–O from 2.37 to 1.40 Å, 1 B–O from 3.41 to 2.42 Å, 1 O–O from 3.58 to 2.77 Å, 1 B–O from 4.07 to 3.28 Å, 1 O–O from 3.68 to 3.10 Å, 1 O–O from 4.02 to 3.13 Å and 1 more, which may include new bonds.", "The crystal's gap in r²SCAN is 1.82 eV, and the vacancy leaves 3.0 empty states in it, about 1.1 eV above the valence band (from 0.9 to 1.4 eV in this cell). Further empty levels lie down to about 0.1 eV under the conduction band, and its filled levels lie up to about 0.3 eV above the valence band.", "Many real oxides, nitrides and halides trap a hole on one or two anions beside a cation's vacancy, and a functional without exact exchange tends to spread it. So such a vacancy's empty levels may lie much deeper in the gap, and nothing here shows that it is a shallow acceptor.", "A learned potential (PET-OMat) gave DFT its first guesses. It also pushed the atoms around this vacancy to look for other minima, and the lowest that it reached in that way led DFT to a higher form. 20 further starting structures for DFT, on three of the sites, had a new bond between two of the vacancy's anions, or one anion moved into the empty site. One of the first kind gave the lowest form. Such a starting structure might lower another site too. Also relaxed: B1 from a starting structure with bonded anions, 0.02 eV higher (its largest move is O's 1.03 Å and its shortest new contact is O–O at 1.40 Å); B2 from a starting structure with an anion in the empty site, 0.05 eV higher (its largest move is O's 1.00 Å, its shortest new contact is O–O at 1.37 Å and its highest filled level lies about 0.3 eV above the valence band); B1 from a starting structure with an anion in the empty site, 0.07 eV higher (its largest move is O's 1.02 Å, its shortest new contact is O–O at 1.37 Å and its highest filled level lies about 0.3 eV above the valence band); B1 from its first guess, 0.27 eV higher; B2 from a pushed guess, 0.29 eV higher; B2 from a starting structure with bonded anions, 0.42 eV higher; B3 from the undistorted crystal, 0.73 eV higher; B3 from its first guess, 0.76 eV higher; B3 from a starting structure with bonded anions, 0.79 eV higher; B2 from the undistorted crystal, 0.83 eV higher; B1 from the undistorted crystal, 0.84 eV higher; B3 from a pushed guess, 0.86 eV higher; and 10 more. A further site was relaxed only with that potential, which can't rule out B4.", "The remaining notes are on the crystal's structure and ground state.", "The magnetic order is undecided, since the lowest states are too close to rank with confidence.", "The gap depends on the order: in r²SCAN and on the same k-points, another state, with opposed spins and no net moment, has a gap that is 0.08 eV wider.", "Without a U, the gap in r²SCAN of a compound with moments on an open d shell can be several times too narrow."]}, "run_times": {"this_property": ["The learned potential PET-OMat, relaxations of a supercell with a vacancy (107 atoms, 4 defect positions): 3.8 min on 16 vCPUs (AMD EPYC).", "Our DFT code, r²SCAN relaxation in a fixed cell, 31 runs (9 k-points, spin-polarised): from 99 s (108 atoms, 6 steps) to 8.2 min (107 atoms, 22 steps) on 16 vCPUs (AMD EPYC), summing to 1.8 h.", "Our DFT code, r²SCAN single point, 19 runs (spin-polarised): from 11 s (54 atoms, 18 k-points) to 1.7 min (107 atoms, 9 k-points) on 16 vCPUs, summing to 22 min.", "Together these used 36 vCPU-hours.", "Its runs, timed or not, include those on the perfect crystal, but not any shared ones behind its element's energy."]}}